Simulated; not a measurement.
{"formula": "Rb5AuCl4", "space_group": "I4/mmm", "property": "band gap under pressure", "method": {"name": "r²SCAN+rVV10, from cells of slightly less and more volume with the shape and atoms relaxed, at 0 K", "program": "dft", "known_error": "In our tests of r²SCAN on nine mostly stiff crystals without moments, the gap's dE/d ln V was on average 1.0 eV from the measured one and its dE/dP 7 meV per GPa, though a soft crystal's error per GPa can be many times that."}, "notes": ["The slopes leave out spin–orbit coupling, which can change them.", "The remaining notes are on the crystal's structure and ground state.", "In our tests on compounds of Rh, Ir, Pd, Pt or Au with oxygen or a halogen, the gap in r²SCAN+rVV10 was typically 30 to 50% narrower than HSE06's, which may itself be too wide."], "values": {"gap_slope_with_pressure_meV_per_GPa": -63.8, "gap_slope_with_log_volume_eV": 1.1, "least_direct_gap_slope_with_log_volume_eV": 1.1, "hydrostatic_bulk_modulus_GPa": 17.2}, "structure": {"cell": {"a": 4.672, "c": 33.035}, "sites": [["Rb", "2a", 0, 0, 0], ["Rb", "4e", 0, 0, 0.2001], ["Rb", "4e", 0, 0, 0.3974], ["Au", "2b", 0, 0, 0.5], ["Cl", "4e", 0, 0, 0.1007], ["Cl", "4e", 0, 0, 0.299]], "relaxed_in": "r²SCAN+rVV10", "starting_structure": "a calculated one from the Alexandria database"}, "ground_state": {"method": "r²SCAN+rVV10", "program": "dft", "energy_above_hull_meV_per_atom": 33, "band_gap_eV": 3.1, "band_gap_with_spin_orbit_eV": 3.01, "magnetic_order": "none"}, "notes_on_the_results": {"notes": ["With 2% less and more volume (steps of 0.02 in ln V), and the shape and atoms relaxed, the pressure changes by +0.36 and −0.33 GPa, which is a bulk modulus of 17.2 GPa. Each 1% of volume changes a by 0.33% and c by 0.33%.", "The r²SCAN+rVV10 gap changes by −23 meV when squeezed and by +21 meV when stretched, so dE/d ln V is 1.10 eV and dE/dP is −63.8 meV per GPa.", "The gap stays direct, so the least direct gap has nearly the same slope."]}, "run_times": {"this_property": ["r²SCAN+rVV10 relaxation in a fixed cell, 5 runs (10 atoms, 128 k-points): from 6 s (1 step) to 11 s (2 steps) on 16 vCPUs (Intel Xeon), summing to 38 s.", "r²SCAN+rVV10 single point with band energies, 3 runs (10 atoms, 25 k-points, bands at 25 k-points): 12 to 13 s each on 4 vCPUs (Intel Xeon), summing to 37 s.", "Together these used 13 vCPU-minutes."]}}